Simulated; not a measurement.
{"formula": "Ti5VMn4", "space_group": "P4/mmm", "property": "Bader charges", "method": {"name": "r²SCAN, with Bader's analysis of the density", "program": "our DFT code", "known_error": "In our tests on over 100 crystals, our DFT code's and VASP's mean charges of an element differed by 0.01 e in the median, and by about 0.3 e at most, in perchlorates, where our DFT code's match a calculation with all the electrons."}, "notes": ["Sites are numbered by element in the order of the structure's list, and are given only where an element's atoms differ by 0.05 e or more.", "A Bader charge is not an oxidation state: in a salt it's usually smaller, and in an alloy it also counts how the atoms share the space.", "Our own script averages the atoms' charges, and gives any maximum of the density on a bond between two like atoms of a non-metal or metalloid to those atoms.", "Electrons between the atoms, as in an electride, count as an atom's unless the density has a maximum there.", "The remaining notes are on the crystal's structure and ground state.", "r²SCAN can give a metal moments that are too large, or that the real one lacks, and can choose the wrong order."], "structure": {"cell": {"a": 3.112, "c": 15.252}, "sites": [["Ti", "1a", 0, 0, 0], ["Ti", "2g", 0, 0, 0.1951], ["Ti", "2g", 0, 0, 0.3948], ["V", "1d", 0.5, 0.5, 0.5], ["Mn", "2h", 0.5, 0.5, 0.0988], ["Mn", "2h", 0.5, 0.5, 0.2944]], "relaxed_in": "r²SCAN", "starting_structure": "a calculated one from the Alexandria database"}, "values": {"mean_charges_e": {"Ti": 0.99, "V": -0.6, "Mn": -1.08}, "charges_of_unlike_sites_e": {"Ti1": 1.06, "Ti2": 1.04, "Ti3": 0.9}, "mean_basin_volumes_Å3": {"Ti": 11.5, "V": 17.8, "Mn": 18.1}}, "ground_state": {"method": "r²SCAN", "program": "our DFT code", "energy_above_hull_meV_per_atom": 48, "magnetic_order": "ferrimagnetic"}, "run_times": {"this_property": ["Our DFT code, r²SCAN single point with Bader charges (10 atoms, 576 k-points, spin-polarised): 4.0 min on 4 vCPUs (Intel Xeon)."]}}